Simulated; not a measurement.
{"formula": "TaRuRhAl", "space_group": "F-43m", "property": "magnetic ground state among collinear orders", "method": {"name": "r²SCAN", "program": "dft", "known_error": "On metals with no moment on V to Ni or in an f shell in our tests, it told rightly whether a magnet has a net moment or is an antiferromagnet in 4 of 7, gave moments to 7 of 18 that have no magnetic order, and made weak magnets' moments several times too large. Its competing phases and elements may have used any of our builds. Put on one zero, their energies agreed within 0.13 meV per atom in nine of ten, but about one magnetic run in fifty ended in another state."}, "notes": ["The moments are spins alone, and a site's is that within a sphere whose radius is about 0.4 of its atom's shortest bond.", "The values with spin–orbit coupling rest on a further run, with no atom moved and the spins started along c. All the others leave it out.", "The polarisation is averaged over about 0.1 eV.", "The magnetic orders were compared without spin–orbit coupling, which is strong on Rh, and can change which is lowest."], "caution": "Some of these results are doubtful; see the notes after them.", "values": {"magnetic_order": "ferromagnetic", "kind_of_order_is_decided_in_this_method": false, "net_moment_μB_per_formula_unit": 0.73, "magnetisation_T": 0.14, "site_moments_μB": {"Ta": 0.05, "Ru": 0.3, "Rh": 0.36}, "spin_polarisation_at_fermi_level_percent": 31, "with_spin_orbit": {"sizes_of_spin_moments_μB": {"Ru": 0.28, "Rh": 0.33}, "net_spin_moment_μB_per_formula_unit": 0.67}, "without_it_on_the_same_k_points": {"sizes_of_spin_moments_μB": {"Ru": 0.3, "Rh": 0.36}, "net_spin_moment_μB_per_formula_unit": 0.74}, "list_of_orders": [{"order": "parallel spins", "energy_meV_per_magnetic_atom": 0}, {"order": "spins opposed in 1/3 of the Rh–Ru pairs at 3.09 Å (0.1 μB on Ru and 0.2 μB on Rh)", "energy_meV_per_magnetic_atom": 7.4}, {"order": "no moments", "energy_meV_per_magnetic_atom": 9.1}]}, "structure": {"cell": {"a": 6.175}, "sites": [["Ta", "4a", 0, 0, 0], ["Ru", "4c", 0.25, 0.25, 0.25], ["Rh", "4d", 0.75, 0.75, 0.75], ["Al", "4b", 0.5, 0.5, 0.5]], "relaxed_in": "r²SCAN", "starting_structure": "a calculated one from the Alexandria database"}, "ground_state": {"method": "r²SCAN", "program": "dft", "energy_above_hull_meV_per_atom": 100}, "notes_on_the_results": {"notes": ["The search of orders reached a lower form with another magnetic state, so the kind of order isn't decided.", "By their coarse meshes of k-points, the list's energies can be several meV off.", "The search of magnetic orders also led to another form, with space group I-4m2 and 14.68 Å³ per atom, which is 26 meV per atom lower, and which the energy above the hull doesn't count. That form has no moments.", "The magnetic order is undecided, since the lowest states are too close to rank with confidence. One of them has opposed spins and no net moment, and the values are for another. DFT often gives a metal weak moments that the real one lacks, so this one's may not be real.", "This is the lowest state, but for one that is told of below, found from seven collinear starts. The list's distances and energies, per Ru or Rh atom, are from rougher runs with fewer k-points, on the structure relaxed from parallel spins. With the two compared states relaxed and with the full k-points, the best other state lies 2.6 meV per Ru or Rh atom higher.", "The best other state has relaxed into a structure that differs from the ground state's by a strain of up to 2.0%. A start with parallel spins that is relaxed from there falls into another state of its spins, and ends in another form, 26 meV per atom below the one whose results are given here. So the difference between the orders holds a change of structure, and isn't only a coupling of the spins."]}}